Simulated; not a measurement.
{"formula": "RbPO3", "space_group": "P2_1/c", "property": "spin–orbit splittings at the band edges", "method": {"name": "r²SCAN with spin–orbit coupling", "program": "dft", "known_error": "In our tests on 11 semiconductors with no atom heavier than tellurium, r²SCAN's split-off energies were typically 5% under the measured ones (in Carrier and Wei, arXiv:cond-mat/0403409), while its gaps are usually too narrow, and its spin splittings have had only one test against measurement (Sakano et al., arXiv:1205.3005)."}, "notes": ["The bands, and so the gap, were made self-consistent with spin–orbit coupling, with no atom moved.", "The crystal has an inversion, which with time reversal keeps every level twofold, so no band's spins are split.", "Coordinates of k are in the reciprocal axes of the conventional cell.", "The remaining notes are on the crystal's structure and ground state.", "The gap in r²SCAN is typically 20 to 30% too narrow, by our tests."], "values": {"r²SCAN_gap_without_the_coupling_eV": 5.7, "r²SCAN_gap_with_the_coupling_eV": 5.7, "valence_top_at": "zone-boundary point k = (0.5, 0, 0)", "conduction_bottom_at": "Γ", "valence_spin_splitting_meV": 0, "valence_spin_splitting_coefficient_α_eV_Å": 0, "conduction_spin_splitting_meV": 0, "conduction_spin_splitting_coefficient_α_eV_Å": 0}, "structure": {"cell": {"a": 11.875, "b": 4.617, "c": 14.586, "beta": 116.24}, "sites": [["Rb", "4e", 0.0677, 0.2112, 0.3657], ["Rb", "4e", 0.3986, 0.7417, 0.0714], ["P", "4e", 0.2175, 0.1904, 0.1688], ["P", "4e", 0.3075, 0.6884, 0.309], ["O", "4e", 0.0897, 0.214, 0.1629], ["O", "4e", 0.2022, 0.7079, 0.3379], ["O", "4e", 0.2403, 0.2429, 0.5787], ["O", "4e", 0.274, 0.6315, 0.7047], ["O", "4e", 0.317, 0.1308, 0.7675], ["O", "4e", 0.437, 0.7416, 0.8865]], "relaxed_in": "r²SCAN", "starting_structure": "a calculated one from the Materials Project"}, "ground_state": {"method": "r²SCAN", "program": "dft", "energy_above_hull_meV_per_atom": 0, "magnetic_order": "none"}, "notes_on_the_results": {"notes": ["Without the coupling, neither edge is a threefold level that lies clear of the other bands, so no split-off energy is given."]}, "run_times": {"this_property": ["r²SCAN+SOC single point with band energies (40 atoms, 16 k-points, with a search for the band edges over many further k-points): 34 s on 16 vCPUs (AMD EPYC)."]}}